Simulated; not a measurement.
{"material": "A free film of polar orthorhombic (Pca2₁) ZrO2 with (110) faces, 8 layers of cations thick, at -1.5% biaxial strain, bare", "series": ["A free film of polar orthorhombic (Pca2₁) ZrO2 with (110) faces, 8 layers of cations thick, bare. What changes is the strain.", "A free film of a compound in the phase polar orthorhombic (Pca2₁) with (110) faces, 8 layers of cations thick, at -1.5% biaxial strain, bare. What changes is the compound.", "A free film of ZrO2 with faces that come from the fluorite cube's {110}, 8 layers of cations thick, at -1.5% biaxial strain, bare. What changes is the phase and its face."], "method": "Plane-wave PAW DFT in VASP 6.6.1, with static nuclei and a 600 eV cutoff, on a neutral periodic film of Zr16O32 with 14 Å of vacuum and a dipole correction. It was cut from the crystal's r²SCAN+rVV10 structure (indexed on a cell of 5.273, 5.062 and 5.085 Å at 90.0°, 90.0° and 90.0°), with a face of 5.008 × 7.200 Å at 90.0°. Energies are on a 2×1 k-mesh that is shifted off Γ. Levels are on a 2×2 one with Γ, which can miss a band's edge, and so are HSE06's energies, as differences from r²SCAN+rVV10's. One-shot HSE06 is HSE06's energy and levels on r²SCAN+rVV10's orbitals, without self-consistency. There is no vibrational energy, substrate or electrode. The learned potential PET-MAD, with an electrostatic term of ours, relaxed 232 arrangements of a face on 1 cut between the layers of cations, with the inside held, and then 10 whole films. It also relaxed 10 starts made from the forms that like films take at another thickness or strain, in a smaller cell or in a like compound. With steps from PET-MAD, r²SCAN+rVV10 relaxed 1 structure. No larger cell was searched, and no other phase unless this film or a like one fell into it. Every atom was free, with no symmetry. The other functionals' values are single points on that structure and on its crystal's. By our own marks, a film keeps its phase if at most a twentieth of its middle layers' bonds break, as few are new, and as vectors they lie within 0.35 Å of the crystal's on average. A bond that moves by over 1.2 Å counts as broken.", "known_errors": ["r²SCAN+rVV10's bare surface energies, as means over Wulff shapes, against 17 measured on oxides, nearly all by calorimetry on powders: 28% off on average (our mark is 25%), and 7 are too large in size; the changes between them are 79% off (mark 50%), and 37 of 49 go the right way. This missed our marks. The measurements disagree too: monoclinic ZrO2 has 3.45 J/m² by its heat of solution (Radha et al., 2009), and 1.93 by that of adsorbing water (Drazin and Castro, 2015).", "r²SCAN+rVV10's shifts of the outer atoms, against 18 from diffraction on TiO2, Al2O3, MgO and ZnO: 64% off on average (our mark is 40%), and 12 are too large in size; 16 of 18 have the right sign. This missed our marks.", "The crystals' ionisation energies in HSE06, one-shot or self-consistent, against 9 from photoemission on oxides and GaN: 7% off on average (our mark is 10%), and 3 are too large in size; the changes between them are 71% off (mark 50%), and 24 of 27 go the right way. This missed our marks.", "A search with twice the effort, from another seed, found a lower form, by over 0.02 J/m², in 0 of 40 bare films that keep their phase. The largest gain was 0.00 J/m², or 0% of their mean surface energy.", "The records give the forms so found, but a film with no such start may have missed as much.", "In PBEsol, Quantum ESPRESSO's energies for each area differ from VASP's by 1.1% on average, in 82 of our bare films.", "On average over the 319 of our bare ZrO2 films that had both, one-shot HSE06 differs from self-consistent HSE06 by 0.2% in the energy for each area, +0.05 eV (+0.6%) in the ionisation energy and +0.12 eV (+2.4%) in the gap."], "thickness_at_the_crystal's_density_nm": 1.48, "r²SCAN+rVV10_phase": "Of the 78 bonds that its middle has as cut, it has broken 0, and it has made 0 new. As vectors they lie 0.08 Å from the crystal's. The coordination there is 6.8. So it keeps its phase.", "energies": {"about": "The film's energy over that of its crystal under the same strain, for the area of its two faces, so it's their mean.", "surface_energy_J_per_m2": {"r²SCAN+rVV10": 1.969, "r²SCAN": 1.73, "PBEsol": 1.598, "LDA": 1.799, "one-shot HSE06": 1.602, "HSE06": 1.599, "spread_as_percent_of_the_main_value": 19}, "the_compound's_usual_phase": "monoclinic (P2₁/c)", "the_film's_energy_over_that_phase's_crystal_meV_per_cation": {"r²SCAN+rVV10": 609.3, "r²SCAN": 563.8, "PBEsol": 515.0, "LDA": 540.2, "one-shot HSE06": 531.8, "HSE06": 531.4}, "its_own_crystal's_part_of_that_meV_per_cation": {"r²SCAN+rVV10": 55.3, "r²SCAN": 77.1, "PBEsol": 65.3, "LDA": 34.2, "one-shot HSE06": 81.1, "HSE06": 81.5}}, "r²SCAN+rVV10_stress": {"about": "The film's stress beyond its crystal's, as the mean of its two faces. It's positive where a face would shrink, and x is along the cell's first axis.", "surface_stress_N_per_m": {"xx": -2.64, "yy": 0.89, "xy": -0.01}, "the_crystal's_own_GPa": {"xx": -6.25, "yy": -6.83, "xy": 0.02}}, "r²SCAN+rVV10_polarisation": {"cations'_mean_shift_against_the_anions_along_x_y_and_the_normal_A": {"in_the_crystal": [-0.307, 0.0, 0.0], "in_the_film's_middle": [-0.292, 0.0, 0.0]}, "about_that_shift": "The film's is the crystal's, plus the mean change in each middle cation's offset from the centre of the 8 anions that are its nearest in the unstrained crystal.", "that_shift_in_the_middle_along_the_crystal's_as_percent_of_it": 95}, "levels_eV": {"the_top's_vacuum_over_the_bottom's": {"r²SCAN+rVV10": 0.0, "r²SCAN": 0.0, "PBEsol": 0.01, "LDA": 0.01, "HSE06": -0.01}, "about_the_edges": "Against the vacuum beside each face. The film's own edges are its last filled and first empty levels, wherever in the film they lie. The crystal's edges are those of the bulk, placed by the mean potential at the middle layers' cations, so they leave out surface states and confinement.", "the_film's_own_edges": {"r²SCAN+rVV10": {"top": {"ionisation_energy": 5.66, "electron_affinity": 1.78}, "bottom": {"ionisation_energy": 5.67, "electron_affinity": 1.78}, "gap": 3.89}, "one-shot HSE06": {"top": {"ionisation_energy": 6.41, "electron_affinity": 1.33}, "bottom": {"ionisation_energy": 6.42, "electron_affinity": 1.34}, "gap": 5.08}, "HSE06": {"top": {"ionisation_energy": 6.34, "electron_affinity": 1.36}, "bottom": {"ionisation_energy": 6.34, "electron_affinity": 1.37}, "gap": 4.97}}, "the_crystal's_edges": {"r²SCAN+rVV10": {"top": {"ionisation_energy": 6.1, "electron_affinity": 1.66}, "bottom": {"ionisation_energy": 6.11, "electron_affinity": 1.66}, "gap": 4.44}, "one-shot HSE06": {"top": {"ionisation_energy": 6.84, "electron_affinity": 1.18}, "bottom": {"ionisation_energy": 6.85, "electron_affinity": 1.19}, "gap": 5.66}, "HSE06": {"top": {"ionisation_energy": 6.77, "electron_affinity": 1.2}, "bottom": {"ionisation_energy": 6.78, "electron_affinity": 1.21}, "gap": 5.57}}}, "r²SCAN+rVV10_structure": {"about": "Coordinations are Hoppe's effective ones, with their weighted bond lengths. An anion's charge is Bader's, with its hydrogens'. A face's anions are those down to 1.2 Å under its outer layer of cations.", "space_group_within_0.05_A": "P2_1", "its_cut_leaves_two_like_faces": true, "the_crystal": {"coordination": 6.8, "bond_A": 2.137, "bader_charge_e": 2.68, "anions": ["4 O on 3 cations at 2.11 Å, -1.33 e", "4 O on 4 cations at 2.18 Å, -1.34 e"]}, "layers_of_cations_from_the_top": {"coordination": [5.3, 6.7, 6.9, 6.8, 6.8, 6.9, 6.7, 5.3], "bond_A": [2.069, 2.131, 2.134, 2.137, 2.137, 2.134, 2.132, 2.069], "bader_charge_e": [2.59, 2.66, 2.68, 2.68, 2.68, 2.68, 2.66, 2.59]}, "spacings_between_them_A": [1.374, 2.207, 1.553, 2.117, 1.553, 2.207, 1.374], "their_changes_from_the_crystal's_percent": [-15.8, 7.4, -4.9, 3.0, -4.9, 7.4, -15.9], "each_face's_anions_and_any_foreign_ones_inside": {"top": ["1 O on 2 cations at 2.01 Å, -1.26 e", "4 O on 3 cations at 2.10 Å, -1.31 e"], "bottom": ["1 O on 2 cations at 2.01 Å, -1.26 e", "4 O on 3 cations at 2.10 Å, -1.31 e"]}, "cell_A": [[5.008, 0.0, 0.0], [0.0, 7.2, 0.0], [0.0, 0.0, 27.3]], "fractional_positions": {"O": "0.5049 0.5246 0.7432; 0.0699 0.1240 0.7415; 0.9936 0.5096 0.7362; 0.5738 0.0051 0.7229; 0.0969 0.7974 0.6924; 0.4975 0.2956 0.6648; 0.6032 0.6865 0.6615; 0.9908 0.2869 0.6610; 0.4958 0.0002 0.6094; 0.1115 0.6094 0.6077; 0.9977 0.9876 0.6048; 0.6108 0.4874 0.5754; 0.1117 0.2803 0.5599; 0.4986 0.7815 0.5295; 0.6147 0.1554 0.5273; 0.9965 0.7666 0.5262; 0.4965 0.4804 0.4737; 0.1146 0.0914 0.4726; 0.9984 0.4654 0.4703; 0.6116 0.9666 0.4398; 0.1102 0.7595 0.4243; 0.4973 0.2593 0.3950; 0.6111 0.6376 0.3922; 0.9953 0.2468 0.3905; 0.4900 0.9602 0.3389; 0.1023 0.5604 0.3384; 0.9966 0.9515 0.3351; 0.5960 0.4498 0.3074; 0.0718 0.2419 0.2768; 0.4923 0.7375 0.2636; 0.5682 0.1235 0.2584; 0.0034 0.7224 0.2568", "Zr": "0.7425 0.7430 0.7276; 0.7571 0.2800 0.7260; 0.2451 0.5283 0.6771; 0.2405 0.0511 0.6758; 0.7423 0.2350 0.5985; 0.7484 0.7587 0.5927; 0.2453 0.0125 0.5410; 0.2457 0.5292 0.5364; 0.7456 0.7177 0.4635; 0.7450 0.2344 0.4589; 0.2481 0.4882 0.4071; 0.2417 0.0118 0.4014; 0.7397 0.1961 0.3241; 0.7440 0.7189 0.3227; 0.2561 0.9672 0.2739; 0.2415 0.5039 0.2723"}}, "run_times": ["a crystal's r²SCAN+rVV10 relaxation in VASP, with steps from PET-MAD, 3 runs (12 atoms): 274 to 1,361 s each on 16 vCPUs (AMD EPYC).", "a search of the faces with the learned potential PET-MAD, 2 runs (48 atoms): 75 to 191 s each on 16 vCPUs (Intel Xeon).", "a film's r²SCAN+rVV10 relaxation in VASP, with steps from PET-MAD (48 atoms): 294 s on 16 vCPUs (AMD EPYC).", "relaxations with the learned potential PET-MAD, 4 runs (48 atoms): 28 to 162 s each on 8 vCPUs (AMD EPYC, Intel Xeon).", "a film's single points in VASP, in r²SCAN+rVV10, r²SCAN, PBEsol and the LDA, with Bader's charges by critic2 (48 atoms): 464 s on 16 vCPUs (AMD EPYC).", "a film's one-shot HSE06 single point in VASP, after one in r²SCAN+rVV10 (48 atoms): 944 s on 16 vCPUs (Intel Xeon).", "a film's HSE06 single point in VASP, after one in r²SCAN+rVV10 (48 atoms): 4,287 s on 32 vCPUs (AMD EPYC).", "a crystal's single points in VASP, in r²SCAN+rVV10, r²SCAN, PBEsol and the LDA, with Bader's charges by critic2, 2 runs (12 atoms): 159 s each on 8 vCPUs (AMD EPYC).", "a crystal's one-shot HSE06 single point in VASP, after one in r²SCAN+rVV10, 4 runs (12 atoms): 171 to 278 s each on 8 vCPUs (AMD EPYC).", "a crystal's HSE06 single point in VASP, after one in r²SCAN+rVV10, 4 runs (12 atoms): 791 to 1,197 s each on 32 vCPUs (AMD EPYC).", "a crystal's single points in VASP, in r²SCAN+rVV10, r²SCAN, PBEsol and the LDA, with Bader's charges by critic2, 2 runs (12 atoms): 179 to 240 s each on 16 vCPUs (AMD EPYC)."]}